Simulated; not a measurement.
{"formula": "FeCo7", "space_group": "Fmmm", "property": "optical response and colour of a metal", "method": {"name": "r²SCAN", "program": "dft", "known_error": "In our tests on 21 metals, its reflectance near 633 nm missed the measured one by 4 percentage points in the median, but by 19 to 28 in copper, TiN and AuAl₂, and in an earlier test by 38 in VN."}, "notes": ["The spectrum is that of independent particles, without local fields or spin–orbit coupling. The free electrons' damping isn't calculated, but taken as 0.1 eV. The transitions between bands are smeared by 0.1 eV, and their lifetimes, which would smooth peaks and dips, are left out.", "A reflectance is a flat surface's at normal incidence, and the colour is that of its mirror reflection in daylight. They and ε are means over polarisations. The film is free-standing and has that mean ε, and the sunlight is AM1.5G. The sphere is far smaller than the wavelength, and a value for a range is a mean over photon energy. The dip is the lowest clear local minimum from 390 to 750 nm, and its place is only rough.", "These are the figures of the magnetic order that is given, and can change much with that order. The plasma energy and colour can be far off if the moments are false.", "The lowest plasmon is taken as the first energy at which ε₁ rises through zero with an ε₂ under 2, or under 5 if that zero is sharp. The strongest peak of energy loss can lie far higher. Over 8 eV ε₁ often grazes zero, so the plasmon can be many eV wide, and another zero could have counted. Its energy hasn't been tested against measurement.", "The remaining notes are on the crystal's structure and ground state.", "r²SCAN puts the magnetic metals Cr, Fe and Co too low in energy beside many of their compounds, so one that has been made can seem unstable, most of all where that element is among its competing phases.", "r²SCAN can give a metal moments that are too large, or that the real one lacks, and can choose the wrong order."], "values": {"unscreened_plasma_energy_of_free_electrons_eV": 7.0, "least_unscreened_plasma_energy_over_polarisations_eV": 6.85, "polarisation_of_plasmon_and_onset": "none, as they are those of the mean ε", "lowest_plasmon_eV": 12.07, "interband_onset_eV": null, "reflectance_percent": {"450 nm": 53, "550 nm": 64, "633 nm": 65, "650 nm": 65}, "permittivity_at_633_nm": {"ε1": -9.7, "ε2": 23}, "dip_in_reflectance": {"wavelength_nm": 440, "reflectance_percent": 53}, "interband_ε2": {"0.5 eV": 54, "0.75 eV": 38, "1 eV": 26, "1.25 eV": 22, "1.5 eV": 22, "2 eV": 22, "3 eV": 17, "5 eV": 4.4}, "plasmonic_quality_−ε1/ε2_at_633_nm": 0.42, "colour_CIELAB": {"L*": 83, "a*": -1, "b*": 9, "C*": 9}, "sunlight_absorbed_by_an_opaque_piece_percent": 31, "daylight_through_a_10_nm_film_percent": 22, "width_of_hyperbolic_range_eV": 0.0, "absorption_of_a_small_sphere_in_water_um2_per_um3": {"400 to 700 nm": 15, "700 to 1350 nm": 4.3}, "mean_interband_ε2_from_800_to_2500_nm": 30}, "structure": {"cell": {"a": 4.98, "b": 7.047, "c": 9.985}, "sites": [["Fe", "4a", 0, 0, 0], ["Co", "4b", 0, 0, 0.5], ["Co", "8i", 0, 0, 0.2525], ["Co", "16j", 0.25, 0.25, 0.1266]], "relaxed_in": "r²SCAN", "starting_structure": "a calculated one from the Alexandria database"}, "ground_state": {"method": "r²SCAN", "program": "dft", "energy_above_hull_meV_per_atom": 48, "magnetic_order": "ferromagnetic"}, "notes_on_the_results": {"notes": ["The free electrons' plasma energy is 7.00 eV (7.0 along a, 7.2 along b and 6.8 along c). With the transitions between bands, the lowest plasmon lies at 12.07 eV, where the mean ε₁ rises through zero and ε₂, with the free electrons' part, is 1.7.", "Up to 8 eV, the mean ε₂ of the transitions between bands has local peaks of 18 at 3.2 eV and 5.4 at 7.4 eV. It is already over 1 at 0.3 eV, the lowest energy that is looked at, so no onset is given. A clear window, in which it stays under 1 just above the plasmon, is looked for only where the plasmon lies under 5 eV.", "The absorption of a small sphere of it in water has no strong, clear peak between 0.5 and 5 eV, but rises to 116 μm² per μm³ by 5 eV. The sphere's plasmon needs ε₁ near −3.5 and a small ε₂."]}, "run_times": {"this_property": ["r²SCAN single point with independent-particle optics (8 atoms, 1,024 k-points, 512-point k-mesh for the optics, 148 bands, k·p interpolation between the k-points, spin-polarised): 2.1 min on 16 vCPUs (AMD EPYC)."]}}